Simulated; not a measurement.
{"step": "TiI4* + AlI3* → AlI4* + TiI3*", "face": "Al₃Ti(110)", "about": "Part of a network of reactions for the thermal atomic layer deposition of Al3Ti on itself. The slab was cut from the crystal at rev-vdW-DF2's lattice (a = 3.833, c = 8.610 Å), and is 8.1 Å thick, with its lowest 57% of atoms held and Al outermost. In rev-vdW-DF2 it had the lowest surface energy of 23 endings of 9 low-index faces that aren't polar, each in its smallest cell, at chemical potentials midway between those of the film's equilibria with its two neighbouring solids. In rev-vdW-DF2's tests of this slab with Cl, CO and an adatom, a finer k-mesh than the energies' moved an energy of adsorption by up to 0.03 eV (1.9%), a wider cell (where the site was the same) by 0.007 eV (0.5%), and more held layers by 0.07 eV (4.5%), where the percentages are of those energies' mean size.", "method": "Plane-wave PAW DFT in our DFT code. rev-vdW-DF2 made the structures and vibrations, from starts that learned potentials proposed, and r²SCAN+rVV10, optB88-vdW and RPBE are single points on those structures. optB88-vdW is close kin to rev-vdW-DF2, so their agreement shows little, and RPBE has no dispersion, so it binds large fragments too weakly. A star marks what is adsorbed. Each fragment is alone in its cell on a clean face, where a film that grows is crowded and rough. Energies are electronic, with no zero-point energy unless they say so. The slab is Al66Ti18, with its lowest 48 atoms held, in a cell of 1.40 nm² by 27.5 Å, with a dipole correction. Its k-mesh is 2×2 shifted for structures and 3×3 shifted for energies, which are extrapolated from a Gaussian smearing of 0.2 eV. Each energy had a search for lower electronic states. rev-vdW-DF2's also tested for a magnet, and the other methods have spin only where it found one. Wavenumbers are with the slab held still, so by the reduced mass the stretch of a bond to one of its atoms is too low, by up to about half where that atom is much the lighter. Reactants and products are each at their lowest found, and apart, from runs that aren't among those timed here. For a metal complex that any cycle doses, a whole silane, H2, O2, O3 and N2O, that is only among the forms in which it lands from the gas. Atoms count as bonded within 1.22 times the sum of their covalent radii plus 0.1 Å, and hollows of different stacking aren't told apart.", "search": "The learned potential PET-MAD began 36 scans and 80 guesses with the bonds half made, and refined the lowest. Another learned potential climbed from 32 copies of the lowest tops. DFT tried 1 of the lowest paths, and a lower one may exist. Moves between sites and conformers are taken to be faster than the step. One calculator jumped between all these structures, which is the likely cause of any warning on its trajectory's energy.", "known_errors": ["Against 15 barriers of small molecules on Ru, Rh, Ir and NiAl, derived from measurements (three are those of functionals that match molecular beams, one of them RPBE), the mean absolute error was 0.41 eV (46% of the mean size) in rev-vdW-DF2, 0.50 (55%) in r²SCAN+rVV10, 0.35 (39%) in optB88-vdW and 0.16 (18%) in RPBE. On average rev-vdW-DF2 put the 7 from the gas 0.56 eV (77%) too low, the 5 splittings on the surface 0.29 eV (31%) too low and the 3 recombinations 0.28 eV (22%) too high. In rev-vdW-DF2, 29 differences between them of over 0.2 eV (0.87 on average) were 58% off, and 86% had the right sign. So rev-vdW-DF2 missed our pass mark (0.2 eV and 25%, with differences under 50% off and 85% right in sign). RPBE met it. Trends between faces are barely tested. No measured case had a halogen, a precursor or a large ligand, or was on Mo or a silicide.", "In all 26 whole reactions that were checked against tabulated enthalpies (of metal halides, carbonyls and RuO₄), all four methods put the way from the gaseous precursor to the film too far uphill, by a mean 1.6 to 1.9 eV a molecule (47% to 57% of the mean size). Their spread doesn't show this error, and how it's shared among the steps is unknown.", "A random 162 steps were searched again on PET-MAD alone, about three times as hard and from another seed. In rev-vdW-DF2 its top was over 0.1 eV lower (about 14% of a typical barrier) in 24, and that much higher in 11. Only 10 of the lower ones were converged saddles that lead to the products, and those were at most 0.5 eV lower.", "As a test of the program alone, VASP made r²SCAN+rVV10 single points on the same structures for 1099 steps of smaller fragments without spin. Its barriers differed from our DFT code's by a mean 0.004 eV (0.6% of their mean size), and by at most 0.03."], "outcome": "On the lowest proposed path DFT couldn't converge this step's saddle, so the barrier is only an estimate, which may be too high or too low. The top is no stationary point: DFT relaxed it with its reacting coordinates held where PET-MAD's path was highest, and with springs on any other bond within the adsorbate that was about to part. ", "reaction_energy_eV": {"rev-vdW-DF2": 0.98, "r²SCAN+rVV10": 1.05, "optB88-vdW": 0.83, "RPBE": 0.64, "range": "0.41 eV, 47% of their mean size (0.22 eV without RPBE)", "signs": "agree"}, "in_rev-vdW-DF2": {"apart": {"TiI4*": "Ti to 4 Al and 1 Ti; I to 1 Al (×4)", "AlI3*": "Al to 4 Al and 1 Ti; I to 1 Al (×3)", "AlI4*": "I to 1 Al (×2)", "TiI3*": "Ti to 4 Al and 1 Ti; I to 1 Al (×2); I to 2 Al"}, "at_the_top": {"bonds_to_the_slab_Å": {"Ti1–Al(s)": [2.66, 2.75, 2.79, 3.21], "Ti1–Ti(s)": [3.26], "I2–Al(s)": [2.82], "I3–Al(s)": [2.81, 3.19], "I4–Al(s)": [2.85, 2.94], "I5–Al(s)": [2.9], "Al6–Al(s)": [2.57], "I7–Al(s)": [2.79], "I8–Al(s)": [2.88]}, "own_bonds_Å": {"Ti1–I2": 2.79, "Ti1–I3": 2.87, "Ti1–I5": 2.71, "I4–Al6": 3.15, "Al6–I7": 3.12, "Al6–I8": 2.69, "Al6–I9": 2.53}, "bader_charge_e": -2.26, "bader_charges_e": {"Ti1": 1.1, "I2": -0.59, "I3": -0.58, "I4": -0.65, "I5": -0.56, "Al6": 1.0, "I7": -0.62, "I8": -0.69, "I9": -0.68}, "work_function_eV": {"clean": 4.3, "with_it": 5.02}, "d_band_centre_of_the_bonded_atoms_when_clean_eV": 1.23, "moment_of_the_cell_μB": 0.62, "largest_move_of_a_slab_atom_Å": 0.16, "wavenumbers_cm-1": "89i 17 19 22 25 28 34 37 45 48 51 53 57 59 61 62 77 81 83 95 96 104 169 212 217 251 358", "structure_Å": "Ti1 0.00 0.00 1.42; I2 0.78 -2.25 2.87; I3 2.06 1.61 2.60; I4 -3.46 -3.21 2.47; I5 -2.09 0.97 2.83; Al6 -2.86 -6.30 2.52; I7 -2.43 -9.40 2.50; I8 -5.48 -6.75 2.91; I9 -1.54 -6.01 4.66; Ti(s) 1.81 -0.16 -1.28; Al(s) -0.89 -0.15 -1.18; Al(s) 0.49 -2.39 0.07; Al(s) -2.17 1.97 0.11; Al(s) 0.48 2.11 -0.12; Al(s) 3.18 2.01 0.05; Al(s) -4.93 -2.34 0.08; Al(s) -2.18 -2.35 0.07; Al(s) -2.18 -6.52 0.06; Al(s) -2.20 -10.82 0.12; Al(s) -4.95 -6.57 0.08"}}, "notes": ["Past the top further bonds part, to give AlI3* + TiI3* + I*, so the path doesn't end at the equation's products, and any backward rate follows only from detailed balance."], "doubts": ["Some of these results are doubtful; see the notes after them."], "notes_on_the_results": {"doubts": ["TiI4* has a moment in r²SCAN+rVV10 that differs from rev-vdW-DF2's by over 2 μB, so that energy may include the slab's own magnetism.", "AlI4* has a pose 0.37 eV lower in rev-vdW-DF2 that counts as broken, though its Al–I distance is only 3.43 Å, so its energy depends on where a bond is taken to end.", "The top had the program's warning on its electronic state: unconfirmed state."]}, "run_times": ["a search for a fragment's poses with the learned potential PET-MAD (89 atoms): 531 s on 16 vCPUs (AMD EPYC).", "a search for a step's saddles with the learned potential PET-MAD (93 atoms): 6,100 s on 16 vCPUs (Intel Xeon).", "rev-vdW-DF2 search for a saddle and its ends in our DFT code, with the learned potential PET-MAD choosing the steps (93 atoms): 11,753 s on 16 vCPUs (Intel Xeon).", "rev-vdW-DF2 relaxation of a slab in our DFT code (84 atoms): 22 s on 16 vCPUs (AMD EPYC).", "rev-vdW-DF2 single point on a slab in our DFT code, with a search for lower electronic states, 3 runs (84 to 93 atoms): 15 to 226 s each on 16 vCPUs (AMD EPYC).", "r²SCAN+rVV10 single point on a slab in our DFT code, with a search for lower electronic states, 2 runs (84 to 93 atoms): 85 to 3,183 s each on 16 vCPUs (AMD EPYC, Intel Xeon).", "optB88-vdW single point on a slab in our DFT code, with a search for lower electronic states, 2 runs (84 to 93 atoms): 29 to 558 s each on 16 vCPUs (AMD EPYC, Intel Xeon).", "RPBE single point on a slab in our DFT code, with a search for lower electronic states, 2 runs (84 to 93 atoms): 21 to 248 s each on 16 vCPUs (AMD EPYC, Intel Xeon).", "searches for saddles and their ends with a learned potential, and not DFT (93 atoms): 24 s on one shared H100.", "rev-vdW-DF2 force constants of an adsorbate by finite differences in our DFT code, 2 runs (93 atoms): 501 to 839 s each on 16 vCPUs (AMD EPYC)."]}